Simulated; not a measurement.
{"formula": "Ge4Sb2Te7", "space_group": "R-3m", "property": "surface energy and band edges", "of": {"face": "(0 0 0 1)", "termination": "Te, with Sb at 1.71 Å beneath it as cut"}, "method": {"name": "r²SCAN+rVV10 on a slab, with HSE06 for the band edges that are marked so", "program": "dft", "known_error": "In our tests on ten faces, ionisation energies were on average 0.4 eV off in HSE06 and 0.8 in r²SCAN, and up to 1.1 and 1.7 too low (MgO), and seven faces' affinities 0.3 and 0.4 eV off on average, and up to 0.9 and 1.2; the surface energy is untested."}, "notes": ["Layers, chains or molecules can stay where the learned potential left them, with forces under the limit, so the outer atoms' moves are unsure.", "The cut breaks no bond between nearest neighbours.", "The slab is bare and stoichiometric. A learned potential (PET-OMat) chose its cut and starting positions, from which r²SCAN+rVV10 relaxed it, with its middle held. A reconstruction may have been missed.", "The remaining notes are on the crystal's structure and ground state.", "The ground state's two gaps alone don't show whether spin–orbit coupling has inverted the bands.", "Without spin–orbit coupling, a narrow gap in r²SCAN+rVV10 of a compound of Sb, Te, Hg or Tl can be too wide as well as too narrow.", "With spin–orbit coupling a gap in r²SCAN+rVV10 is usually too narrow, unless the bands are inverted, so it needn't be nearer the real one than the gap without."], "caution": "Some of these results are doubtful; see the notes after them.", "values": {"surface_energy_J_per_m2": null, "ionisation_energy_eV": 4.4, "electron_affinity_eV": 4.13, "ionisation_energy_hse06_eV": 4.49, "electron_affinity_hse06_eV": 3.95, "gap_at_face_eV": 0.27, "tensile_surface_stress_averaged_over_directions_N_per_m": 0.2, "outer_atoms_move_out_from_slab_middle_A": {"Te": 0.01}}, "structure": {"cell": {"a": 4.23, "c": 72.338}, "sites": [["Ge", "6c", 0, 0, 0.0708], ["Ge", "6c", 0, 0, 0.3098], ["Sb", "6c", 0, 0, 0.4553], ["Te", "3a", 0, 0, 0], ["Te", "6c", 0, 0, 0.1456], ["Te", "6c", 0, 0, 0.2394], ["Te", "6c", 0, 0, 0.3804]], "relaxed_in": "r²SCAN+rVV10", "starting_structure": "a calculated one, made by putting other elements into a structure from the Materials Project or the Crystallography Open Database and relaxing it with the learned potential PET-OMat", "slab": {"atoms": 26, "thickness_A": 48.2, "surface_cell": {"a": 4.23, "b": 4.23, "gamma": 120.0}}}, "ground_state": {"method": "r²SCAN+rVV10", "program": "dft", "energy_above_hull_meV_per_atom": 27, "magnetic_order": "none"}, "notes_on_the_results": {"notes": ["Relaxed in a learned potential, the crystal would itself distort in this face's cell. That may have lowered the surface energy by up to 0.03 J/m², so it isn't given as a value. The slab's free planes may have distorted too, so its other values are less sure.", "The values leave out spin–orbit coupling, which takes the crystal's gap from 0.27 to 0.07 eV, and can move both band edges. If it inverts the bands, the real face may have states that cross the gap."]}, "run_times": {"this_property": ["The learned potential PET-OMat, first guess at the structure, which DFT may not use (13 atoms): 16 s on 4 vCPUs (AMD EPYC).", "The learned potential PET-OMat, screening and relaxations of candidate slabs (at most 128 atoms, 16 faces): 4.9 min on 16 vCPUs (AMD EPYC).", "r²SCAN+rVV10 relaxation in a fixed cell, 2 runs (36 k-points, cell with vacuum): 14 s (13 atoms, 5 steps) and 18 s (26 atoms, 4 steps) on 16 vCPUs (AMD EPYC).", "r²SCAN+rVV10 single point, 3 runs (13 atoms): from 10 s (16 k-points, cell with vacuum) to 28 s (98 k-points) on 4 vCPUs (AMD EPYC), summing to 55 s.", "r²SCAN+rVV10 single point (26 atoms, 49 k-points, cell with vacuum): 16 s on 16 vCPUs (AMD EPYC).", "r²SCAN+rVV10 single point with band energies (26 atoms, 49 k-points, bands at 16 k-points, cell with vacuum): 23 s on 16 vCPUs (AMD EPYC).", "r²SCAN+rVV10 single point with band energies (13 atoms, 49 k-points, bands at 1 k-point): 13 s on 4 vCPUs (AMD EPYC).", "HSE06 single point with band energies, 2 runs (13 atoms, 49 k-points): 45 s (bands at 3 k-points) and 48 s (bands at 6 k-points) on 16 vCPUs (AMD EPYC).", "HSE06 single point (13 atoms, 16 k-points, cell with vacuum): 47 s on 16 vCPUs (AMD EPYC).", "Together these used 2.3 vCPU-hours."]}}